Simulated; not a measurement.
{"formula": "PtCuGa", "space_group": "P3m1", "property": "electric field gradients and quadrupole couplings", "method": {"name": "r²SCAN", "program": "dft", "known_error": "These runs use's own PAW data, which differ from the ground state's."}, "notes": ["The gradients are for atoms at rest. Vzz is the tensor's principal value of largest size. A coupling is the size of eQVzz/h, for the isotope's tabulated quadrupole moment Q (Stone, IAEA, INDC(NDS)-0833, 2021).", "Spin–orbit coupling is left out, which can move the gradients at and beside Pt. In our tests it moved some heavy elements' by next to nothing, and Bi's in Bi₂Se₃ by over half.", "We haven't compared a gradient at Pt with measurement, so the known error doesn't cover it."], "caution": "Some of these results are doubtful; see the notes after them.", "values": {"sites": {"Pt": {"Vzz_1e21_V_per_m2": -7.3, "asymmetry": 0.0, "Vzz_axis": "along c (towards a neighbouring Pt)"}, "Cu": {"Vzz_1e21_V_per_m2": -1.17, "asymmetry": 0.0, "isotope": "63Cu", "quadrupole_coupling_size_MHz": 6.23, "highest_NQR_line_MHz": 3.11}, "Ga": {"Vzz_1e21_V_per_m2": 9.54, "asymmetry": 0.0, "isotope": "69Ga", "quadrupole_coupling_size_MHz": 39.5, "highest_NQR_line_MHz": 19.7}}}, "structure": {"cell": {"a": 4.156, "c": 2.78}, "sites": [["Pt", "1a", 0, 0, 0], ["Cu", "1b", "1/3", "2/3", 0.4575], ["Ga", "1c", "2/3", "1/3", 0.6966]], "relaxed_in": "r²SCAN", "starting_structure": "a calculated one from the Alexandria database"}, "ground_state": {"method": "r²SCAN", "program": "dft", "energy_above_hull_meV_per_atom": 102, "magnetic_order": "none"}, "notes_on_the_results": {"notes": ["By Löwdin's projections in the DFT code, Pt's d orbitals hold 9.08 electrons, and dxy + dx²−y² − (dxz + dyz)/2 − dz² is +0.06, with z along the axis of Vzz. These counts move charge from anions to cations, so they compare only between sites with like neighbours, and to about 0.03 electron. A positive imbalance makes Vzz more positive, but uneven p orbitals, which aren't counted, often outweigh it.", "The gradient at Pt is what is left of large parts that cancel.", "At Cu and Ga, a coarser mesh of k-points may change the gradient by up to a quarter, or by 0.04 × 10²¹ V/m² where it is small."]}, "run_times": {"this_property": ["r²SCAN single point with electric field gradients (3 atoms, 26,244 k-points): 2.6 min on 4 vCPUs (Intel Xeon).", "r²SCAN single point with electric field gradients on a coarser k-mesh as a check (3 atoms, 11,600 k-points): 23 s on 4 vCPUs (Intel Xeon).", "r²SCAN single point (3 atoms, 5,832 k-points): 59 s on 4 vCPUs (Intel Xeon).", "Together these used 16 vCPU-minutes."]}}